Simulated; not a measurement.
{"formula": "K4Si23", "space_group": "Pm-3n", "property": "relaxed structure and ground state", "method": {"name": "AM05", "program": "VASP 6.6.1", "in_general": "The crystal is relaxed with density functional theory in VASP, a plane-wave PAW code, using AM05, a GGA functional, with spin. DFT starts from a learned potential's guess (PET-MAD or PET-OMat) where that lies near the starting structure, and from the starting structure too where the guess goes far. A few collinear magnetic orders are tried wherever a moment survives, and the relaxation keeps the starting symmetry unless such an order lowers it. All this is at 0 K, for perfectly ordered crystals, without zero-point energy, spin–orbit coupling, a Hubbard U or long-range dispersion forces. VASP gives the energies, forces and stresses, and our own optimiser moves the atoms and the cell, with the stress corrected for the finite cutoff."}, "values": {"volume_Å3_per_atom": 19.99, "density_g_per_cm3": 2.47, "formation_energy_eV_per_atom": -0.043, "band_gap_eV": 0.0, "magnetic_order": "none"}, "structure": {"cell": {"a": 10.258}, "sites": [["K", "2a", 0, 0, 0], ["K", "6c", 0.25, 0, 0.5], ["Si", "6d", 0.25, 0.5, 0], ["Si", "16i", 0.1847, 0.1847, 0.1847], ["Si", "24k", 0, 0.118, 0.3067]], "relaxed_in": "AM05", "starting_structure": "a calculated one from the Materials Project", "before_relaxation": {"space_group": "Pm-3n", "cell": {"a": 10.285}, "sites": [["K", "2a", 0, 0, 0], ["K", "6c", 0.25, 0, 0.5], ["Si", "6d", 0.25, 0.5, 0], ["Si", "16i", 0.185, 0.185, 0.185], ["Si", "24k", 0, 0.1184, 0.3066]]}}, "notes_on_the_results": {"notes": ["Relaxed K₄Si₂₃: space group Pm-3n, 54 atoms in the primitive cell, 19.99 Å³ per atom, 2.47 g/cm³", "Neighbours: K1 has 20 Si (8 at 3.28 and 12 at 3.37 Å). K2 has 24 Si at 3.46 to 3.96 Å. Si1 has 4 Si at 2.40 Å and 4 K at 3.63 Å. Si2 has 4 Si (1 at 2.32 and 3 at 2.37 Å) and 4 K (1 at 3.28 and 3 at 3.81 Å) [12 more Si at 3.79 to 3.85 Å]. Si3 has 4 Si (2 at 2.37, 1 at 2.40 and 1 at 2.42 Å) and 4 K (1 at 3.37, 2 at 3.46 and 1 at 3.96 Å) [10 more Si at 3.82 to 3.90 Å].", "Formation energy: −0.043 eV per atom, from bcc K (space group Im-3m) and Si (space group Fd-3m).", "Magnetism: no moments survive from a start with parallel spins.", "Band gap (AM05): none, so it is a metal. Its Fermi level lies about 0.6 eV above a gap of about 1.1 eV, with 8 electrons between them for every 54 atoms. The density of states at the Fermi level, averaged over about 0.1 eV, is 0.32 per eV per atom."]}, "run_times": {"this_calculation": ["The learned potential PET-MAD, first guess at the structure, which DFT may not use (54 atoms): 16 s on 4 vCPUs (Intel Xeon).", "VASP, AM05 single point, 2 runs (54 atoms): 75 s (4 k-points, spin-polarised, light settings) and 2.6 min (54 k-points) on 32 vCPUs (Intel Xeon).", "The learned potential PET-OMat, finite-difference Hessian to precondition DFT's relaxation (54 atoms): 12 s on 4 vCPUs (Intel Xeon).", "VASP, AM05 relaxation (54 atoms, 3×3×3 k-mesh, 3 steps): 2.4 min on 32 vCPUs (Intel Xeon).", "VASP, AM05 single point with band energies (54 atoms, 54 k-points, bands at 26 k-points): 5.5 min on 32 vCPUs (Intel Xeon).", "Together these used 6.3 vCPU-hours."]}}